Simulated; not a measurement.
{"formula": "PdPtAu14", "space_group": "Amm2", "property": "plasma frequency and Fermi velocity", "method": {"name": "r²SCAN", "program": "The DFT code and BoltzTraP2 26.3.1", "known_error": "In our tests on 28 metals, its plasma frequencies missed the measured ones by 13% in the median and were mostly too high, most of all in the magnets Fe and FeSn, at 1.7 and 2.6 times the measured."}, "notes": ["BoltzTraP2 interpolated the bands from 6616 irreducible k-points. The sums over the Fermi surface are at 300 K, without spin–orbit coupling. The plasma frequency is Drude's, unscreened. All electrons are taken to have one mean free path λ, which isn't calculated. Correlations that make electrons heavier are left out."], "structure": {"cell": {"a": 9.553, "b": 5.888, "c": 9.797}, "sites": [["Pd", "2a", 0, 0, 0], ["Pt", "2a", 0, 0, 0.4999], ["Au", "2b", 0.5, 0, 0.1502], ["Au", "2b", 0.5, 0, 0.6504], ["Au", "4c", 0.2478, 0, 0.3251], ["Au", "4c", 0.2487, 0, 0.8256], ["Au", "4d", 0, 0.2493, 0.7506], ["Au", "4e", 0.5, 0.2498, 0.4005], ["Au", "8f", 0.2452, 0.2501, 0.5741]], "relaxed_in": "r²SCAN", "starting_structure": "a calculated one from the Alexandria database"}, "values": {"plasma_frequency_eV": 6.92, "rms_fermi_velocity_1e5_m_per_s": 10.4, "resistivity_times_mean_free_path_1e-16_ohm_m2": 11.1, "lowest_plasma_frequency_eV": 6.24, "highest_plasma_frequency_eV": 7.5, "resistivity_times_mean_free_path_along_best_axis_1e-16_ohm_m2": 9.72, "resistivity_times_mean_free_path_along_worst_axis_1e-16_ohm_m2": 13.2}, "ground_state": {"method": "r²SCAN", "program": "dft", "energy_above_hull_meV_per_atom": 16, "magnetic_order": "none"}, "notes_on_the_results": {"notes": ["The plasma frequency is 7.50 eV along c, 6.98 along a and 6.24 along b, with a root mean square of 6.92. On their own k-mesh, these sums have 0.29 states per eV and atom at the Fermi level.", "The resistivity times λ is 9.72 × 10⁻¹⁶ Ω m² along c, 10.9 along a and 13.2 along b, with a harmonic mean of 11.1."]}, "run_times": {"this_property": ["r²SCAN single point with band energies, 25 runs (16 atoms, 180 k-points): from 22 s (bands at 154 k-points) to 3.9 min (bands at 602 k-points) on 16 vCPUs, summing to 46 min.", "BoltzTraP2, band interpolation and Boltzmann transport, 5 runs (16 atoms, 7 bands): from 10 s (60 irreducible k-points) to 36 s (2,371 irreducible k-points) on 4 vCPUs (AMD EPYC), summing to 89 s.", "BoltzTraP2, band interpolation and Boltzmann transport (16 atoms, 7 bands, 6,616 irreducible k-points): 2.4 min on 32 vCPUs (Intel Xeon).", "Together these used 14 vCPU-hours."]}}